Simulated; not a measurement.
{"formula": "CrPd14Cu", "space_group": "P4/mmm", "property": "Bader charges", "method": {"name": "r²SCAN, with Bader's analysis of the density", "program": "our DFT code", "known_error": "In our tests on over 100 crystals, our DFT code's and VASP's mean charges of an element differed by 0.01 e in the median, and by about 0.3 e at most, in perchlorates, where our DFT code's match a calculation with all the electrons."}, "notes": ["Sites are numbered by element in the order of the structure's list, and are given only where an element's atoms differ by 0.05 e or more.", "A Bader charge is not an oxidation state: in a salt it's usually smaller, and in an alloy it also counts how the atoms share the space.", "Our own script averages the atoms' charges, and gives any maximum of the density on a bond between two like atoms of a non-metal or metalloid to those atoms.", "Electrons between the atoms, as in an electride, count as an atom's unless the density has a maximum there.", "The remaining notes are on the crystal's structure and ground state.", "r²SCAN puts the magnetic metals Cr, Fe and Co too low in energy beside many of their compounds, so one that has been made can seem unstable, most of all where that element is among its competing phases.", "r²SCAN can give a metal moments that are too large, or that the real one lacks, and can choose the wrong order."], "values": {"mean_charges_e": {"Cr": 1.06, "Pd": -0.1, "Cu": 0.31}, "charges_of_unlike_sites_e": {"Pd1": 0.0, "Pd2": -0.03, "Pd3": -0.03, "Pd4": -0.18, "Pd5": -0.12}, "mean_basin_volumes_Å3": {"Cr": 10.3, "Pd": 15.2, "Cu": 11.2}}, "structure": {"cell": {"a": 5.501, "c": 7.763}, "sites": [["Cr", "1a", 0, 0, 0], ["Pd", "1b", 0, 0, 0.5], ["Pd", "1d", 0.5, 0.5, 0.5], ["Pd", "2e", 0, 0.5, 0.5], ["Pd", "2f", 0, 0.5, 0], ["Pd", "8r", 0.2499, 0.2499, 0.2439], ["Cu", "1c", 0.5, 0.5, 0]], "relaxed_in": "r²SCAN", "starting_structure": "a calculated one from the Alexandria database"}, "ground_state": {"method": "r²SCAN", "program": "our DFT code", "energy_above_hull_meV_per_atom": 5, "magnetic_order": "ferromagnetic"}, "run_times": {"this_property": ["Our DFT code, r²SCAN single point with Bader charges (16 atoms, 1,152 k-points, spin-polarised): 2.1 min on 16 vCPUs (AMD EPYC)."]}}